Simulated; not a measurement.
{"formula": "Hf2ZrCo", "space_group": "Pnma", "property": "Bader charges", "method": {"name": "r²SCAN, with Bader's analysis of the density", "program": "our DFT code", "known_error": "In our tests on over 100 crystals, our DFT code's and VASP's mean charges of an element differed by 0.01 e in the median, and by about 0.3 e at most, in perchlorates, where our DFT code's match a calculation with all the electrons."}, "notes": ["A Bader charge is not an oxidation state: in a salt it's usually smaller, and in an alloy it also counts how the atoms share the space.", "Our own script averages the atoms' charges, and gives any maximum of the density on a bond between two like atoms of a non-metal or metalloid to those atoms.", "Electrons between the atoms, as in an electride, count as an atom's unless the density has a maximum there.", "The values leave out spin–orbit coupling.", "The remaining notes are on the crystal's structure and ground state.", "r²SCAN puts the magnetic metals Cr, Fe and Co too low in energy beside many of their compounds, so one that has been made can seem unstable, most of all where that element is among its competing phases."], "values": {"mean_charges_e": {"Hf": 0.62, "Zr": 0.95, "Co": -2.18}, "mean_basin_volumes_Å3": {"Hf": 19.7, "Zr": 17.9, "Co": 21.1}}, "structure": {"cell": {"a": 6.128, "b": 8.957, "c": 5.716}, "sites": [["Hf", "8d", 0.183, 0.0624, 0.1673], ["Zr", "4c", 0.0326, 0.25, 0.6529], ["Co", "4c", 0.3853, 0.25, 0.4227]], "relaxed_in": "r²SCAN", "starting_structure": "a calculated one from the Alexandria database"}, "ground_state": {"method": "r²SCAN", "program": "our DFT code", "energy_above_hull_meV_per_atom": 78, "magnetic_order": "none"}, "notes_on_the_results": {"notes": ["The remaining notes are on the crystal's structure and ground state.", "Another structure of this formula, one from Alexandria in space group Cmcm, lies 7 meV per atom below the crystal."]}, "run_times": {"this_property": ["Our DFT code, r²SCAN single point with Bader charges (16 atoms, 294 k-points): 45 s on 16 vCPUs (Intel Xeon)."]}}